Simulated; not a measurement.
{"formula": "FeIrCuGa", "space_group": "F-43m", "property": "Mössbauer parameters", "of": {"nucleus": "193Ir"}, "method": {"name": "r²SCAN", "program": "dft", "known_error": "In our tests its isomer shifts missed 7 measured ones by 0.12 mm/s on average, of a range of 2.5, but none was in an alloy."}, "notes": ["The parameters are for atoms at rest. They are calculated with harder PAW data than usual. Velocities are for the γ ray of 73 keV.", "The hyperfine field rests on the calculated magnetic order, leaves out its orbital and dipolar parts, which can be as large, and isn't given as a value. It has hardly been tested at this nucleus, and may be several times off.", "The isomer shift is against Ir metal, from the density at the nucleus by a straight line that is fitted to the measured shifts of 7 sites. So few sites make the known error itself unsure, and five of them are complex ions, which we calculated in salts of our own choice.", "The line was fitted to shifts from −2.26 to +0.26 mm/s, so one outside that range may be further off.", "The values leave out spin–orbit coupling.", "The remaining notes are on the crystal's structure and ground state.", "r²SCAN puts the magnetic metals Cr, Fe and Co too low in energy beside many of their compounds, so one that has been made can seem unstable, most of all where that element is among its competing phases.", "r²SCAN can give a metal moments that are too large, or that the real one lacks, and can choose the wrong order."], "values": {"sites": {"Ir": {"isomer_shift_mm_per_s": 0.32, "quadrupole_splitting_mm_per_s": 0, "contact_hyperfine_field_T": null}}}, "structure": {"cell": {"a": 5.943}, "sites": [["Fe", "4a", 0, 0, 0], ["Ir", "4c", 0.25, 0.25, 0.25], ["Cu", "4d", 0.75, 0.75, 0.75], ["Ga", "4b", 0.5, 0.5, 0.5]], "relaxed_in": "r²SCAN", "starting_structure": "a calculated one from the Open Quantum Materials Database"}, "ground_state": {"method": "r²SCAN", "program": "dft", "energy_above_hull_meV_per_atom": 77, "magnetic_order": "ferromagnetic"}, "notes_on_the_results": {"notes": ["At Ir the calculation gives a contact hyperfine field of −113.5 T, counted as positive along the crystal's net spin moment.", "By Löwdin's projections, Ir's d orbitals hold 8.20 electrons. These counts move charge from anions to cations, so they compare only between sites with like neighbours, and to about 0.03 electron."]}, "run_times": {"this_property": ["r²SCAN single point with electric field gradients (4 atoms, 27×27×27 k-mesh, spin-polarised, 800 eV cutoff): 89 s on 16 vCPUs (AMD EPYC).", "r²SCAN single point with electric field gradients (4 atoms, 20×20×20 k-mesh, spin-polarised, 800 eV cutoff): 3.0 min on 4 vCPUs (AMD EPYC).", "r²SCAN single point (4 atoms, 16×16×16 k-mesh, spin-polarised): 74 s on 4 vCPUs (AMD EPYC).", "Together these used 41 vCPU-minutes."]}}